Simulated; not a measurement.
{"material": "amorphous SiO₂/largely crystalline HfO₂ with an oxide layer of 75% Rb and 25% Nb", "family": "dipole layers between amorphous silica and largely crystalline hafnia", "design": {"dopant": "Nb", "codopant": "Rb", "share": 75}, "added_cations_1e14_per_cm2": {"Nb": 1.81, "Rb": 5.44}, "method": "Learned potentials made this structure. NEP89 quenched the two films, and PET-MAD relaxed them, and then, with every mass set to 25 u, melted the middle of the stack at 5000 K, held it at 3200 K for 4.5 ps, cooled it to 1400 K in 9 ps and then to 100 K, and relaxed it. r²SCAN at 500 eV (PAW, Γ point, dipole correction) then relaxed it for up to 12 steps, towards 0.12 eV/Å. Atoms tagged 0 stayed where the potentials put them, and those tagged 2 moved as one body. The undoped stacks' and crystalline oxides' values were calculated beforehand in the DFT code, with the same PAW files. A threshold shift is the vacuum step of a blank, which is the same stack with a layer of HfO₂, less this stack's.", "check_against_measurements": "This method missed its check: for six elements, differences between mean shifts were 0.32 V off, where 0.25 was allowed and predicting no change gives 0.44. That supports a large change's direction, and not its size. The other quantities are unchecked. No measured shift was compared for Nb. No measured shift was compared for Rb.", "limits": "There is no silicon channel, gate metal or fixed charge, and the layer was put at the interface by hand. The potentials have no explicit long-range electrostatics. PET-MAD's energies favour large dipoles more than r²SCAN's do, so it probably exaggerates differences between layers. The slab's free faces can set its gap. The melt's height is fixed by an assumed volume for each oxide, which the added thickness mostly repeats.", "note": "This is one small glass. Its step scatters from glass to glass by 0.6 to 1.2 V, depending on the layer, so only the mean of many is a prediction. A state's shares are as the DFT code divides it among the atoms, and another division would give other shares.", "zero_of_the_shifts": "The blank only adds HfO₂ to HfO₂, which should shift nothing, yet its vacuum step lies 0.26 ± 0.05 V from that of the stack with no layer, for an unknown cause. So the zero of these shifts is unsure by about that much, and those from the blank were mostly more negative than the measured ones.", "threshold_shift_of_all_cells_V": {"mean": -1.664, "standard_error": 0.115, "cells": 126, "mean_from_the_stack_with_no_layer": -1.396}, "r2SCAN": {"vacuum_step_hafnia_less_silica_eV": 1.037, "slab_gap_eV": 2.937, "highest_filled_state_shares": {"O": 0.95, "Si": 0.0, "Hf": 0.05, "Rb": 0.0, "Nb": 0.0}, "lowest_empty_state_shares": {"O": 0.38, "Si": 0.03, "Hf": 0.01, "Rb": 0.03, "Nb": 0.55}, "threshold_shift_V": -3.423, "largest_force_left_eV_per_angstrom": 1.058, "dopants": {"Nb": {"effective_coordination_number": 3.61, "oxygen_bond_angstrom": 1.842, "share_of_its_oxygens_on_Si": 0.38, "share_of_its_oxygens_on_Hf": 0.38}, "Rb": {"effective_coordination_number": 6.08, "oxygen_bond_angstrom": 2.968, "share_of_its_oxygens_on_Si": 0.72, "share_of_its_oxygens_on_Hf": 0.28}}, "Si_O_Si_bridges": 44, "oxygens_on_one_Si": 8, "O_O_bonds": 0}, "structure_from_the_learned_potentials": {"cell_angstrom": [10.5, 10.5, 30.0], "elements": "O Si Si Si O O O Si O O O Si Si O Si O Si Si Si O Si O O Si O O O Si Si O O O O O Si O O Si O O Si O O O O Si O O Si O O O O Si O Si O O O Si Si O O Si O O O O O O O O Hf O O Hf O O O O Hf O O Hf Hf O Hf O O O Hf O Hf O O O O O Hf O Hf O O O Hf O O Hf O O Hf Hf O O Hf O O O O Hf Hf O O O O Hf O Hf O O Hf O O O Hf O O O Hf O Hf O O Hf Rb O O Rb Rb Rb O Rb O O Nb Rb O O Nb O", "tags": "1110001111100100011011100101100111000101100000110010101100000111001000012121221112122112221111122121211122121111212222112211112222121122222211211111111111111111", "positions_angstrom": [[3.627, 3.544, 12.775], [4.033, 4.644, 11.628], [6.368, 7.441, 9.428], [1.159, 3.825, 6.245], [6.919, 7.622, 6.26], [6.469, 1.469, 6.482], [10.023, 4.152, 10.197], [8.751, 3.572, 11.127], [9.429, 10.417, 13.274], [5.504, 8.587, 10.156], [1.743, 9.574, 10.714], [8.874, 3.632, 6.57], [10.361, 4.846, 8.745], [1.527, 3.686, 14.435], [3.841, 4.795, 6.048], [1.033, 4.197, 7.831], [7.846, 0.888, 7.159], [7.129, 1.266, 10.098], [4.709, 9.998, 10.149], [4.77, 3.497, 5.649], [6.933, 5.896, 12.044], [10.183, 0.64, 10.669], [1.94, 0.274, 13.094], [8.081, 8.376, 7.144], [1.217, 0.791, 8.481], [8.138, 4.774, 11.992], [1.856, 8.238, 7.662], [2.539, 9.692, 12.173], [0.69, 10.32, 9.729], [8.982, 2.022, 6.863], [10.392, 9.069, 9.114], [5.491, 5.118, 12.032], [2.866, 5.796, 11.735], [7.089, 6.889, 13.237], [2.26, 1.358, 7.379], [3.602, 4.779, 7.648], [3.718, 9.927, 8.872], [9.206, 0.804, 12.02], [2.317, 4.683, 5.456], [7.578, 2.836, 10.249], [3.12, 4.008, 14.261], [7.567, 8.204, 8.704], [1.594, 2.268, 6.23], [10.159, 4.002, 5.618], [4.715, 6.122, 5.727], [6.066, 3.047, 6.533], [4.067, 8.503, 16.384], [5.556, 0.887, 10.018], [0.318, 7.854, 8.138], [0.245, 6.421, 8.911], [2.754, 8.16, 12.849], [8.157, 9.908, 6.603], [3.979, 3.29, 15.393], [4.162, 3.597, 8.59], [9.351, 2.466, 12.165], [2.457, 6.604, 13.127], [7.372, 3.883, 6.008], [3.384, 2.216, 8.191], [7.768, 0.681, 8.745], [3.17, 9.232, 7.496], [5.41, 7.195, 6.737], [3.974, 3.951, 10.159], [7.037, 6.503, 10.525], [3.98, 1.915, 16.357], [5.585, 6.609, 8.252], [2.811, 0.039, 6.602], [3.279, 5.672, 14.262], [9.612, 7.793, 7.017], [8.996, 4.578, 7.893], [4.389, 8.449, 6.805], [5.712, 3.369, 8.104], [4.043, 10.074, 11.61], [4.363, 0.093, 24.115], [7.022, 0.083, 18.922], [5.836, 0.094, 22.73], [3.364, 0.049, 20.443], [3.071, 8.85, 24.487], [8.356, 7.092, 22.536], [9.8, 1.839, 20.648], [7.216, 8.83, 20.867], [0.756, 1.876, 19.206], [8.359, 3.593, 22.537], [9.716, 8.895, 20.569], [4.363, 3.593, 24.118], [6.948, 5.346, 23.022], [1.953, 8.816, 20.865], [0.71, 5.369, 19.049], [5.831, 7.094, 22.728], [0.264, 1.843, 24.538], [0.264, 8.844, 24.541], [5.997, 2.04, 18.996], [7.218, 7.124, 18.864], [8.664, 3.581, 20.354], [9.747, 5.365, 20.508], [1.951, 5.364, 20.845], [3.11, 0.094, 22.53], [5.511, 8.842, 24.543], [9.962, 7.173, 18.723], [9.615, 3.593, 24.118], [4.749, 7.044, 18.945], [1.697, 5.348, 23.016], [1.999, 1.861, 20.868], [1.955, 3.664, 18.974], [4.748, 3.812, 18.898], [1.701, 1.845, 23.015], [0.579, 7.096, 22.725], [5.433, 1.976, 17.068], [6.951, 1.843, 23.023], [4.504, 1.757, 20.348], [10.017, 3.515, 18.756], [5.904, 8.774, 19.303], [8.647, 7.132, 20.346], [5.835, 3.594, 22.731], [7.249, 5.374, 20.907], [1.7, 8.846, 23.014], [0.584, 0.095, 22.725], [0.262, 5.345, 24.541], [5.509, 5.345, 24.544], [4.407, 10.081, 18.579], [3.342, 3.623, 20.396], [9.613, 7.094, 24.118], [8.361, 0.087, 22.538], [4.487, 5.362, 20.851], [9.963, 0.174, 18.731], [7.264, 1.894, 20.795], [8.579, 0.143, 20.322], [3.108, 3.596, 22.534], [9.618, 0.091, 24.117], [8.322, 5.346, 24.492], [8.324, 1.846, 24.493], [0.719, 8.843, 19.122], [3.068, 5.35, 24.487], [4.524, 8.844, 20.776], [7.235, 3.709, 18.881], [6.949, 8.844, 23.021], [3.104, 7.103, 22.532], [0.583, 3.596, 22.726], [3.072, 1.846, 24.487], [4.36, 7.095, 24.116], [5.512, 1.843, 24.544], [3.301, 7.078, 20.441], [1.961, 0.062, 19.04], [8.322, 8.843, 24.494], [5.902, 5.4, 19.42], [5.529, 9.256, 14.032], [9.215, 4.862, 15.042], [0.803, 5.5, 16.836], [6.436, 4.945, 15.502], [9.125, 8.364, 16.344], [1.65, 2.451, 11.346], [3.908, 0.491, 15.534], [0.536, 1.028, 15.196], [2.648, 1.671, 17.236], [1.358, 9.171, 17.022], [0.427, 5.165, 15.111], [9.527, 7.908, 11.95], [1.958, 7.101, 18.952], [7.705, 0.503, 11.397], [3.139, 9.847, 17.039], [0.913, 6.458, 13.656]]}, "structure_after_r2SCAN": {"cell_angstrom": [10.5, 10.5, 30.0], "elements": "O Si Si Si O O O Si O O O Si Si O Si O Si Si Si O Si O O Si O O O Si Si O O O O O Si O O Si O O Si O O O O Si O O Si O O O O Si O Si O O O Si Si O O Si O O O O O O O O Hf O O Hf O O O O Hf O O Hf Hf O Hf O O O Hf O Hf O O O O O Hf O Hf O O O Hf O O Hf O O Hf Hf O O Hf O O O O Hf Hf O O O O Hf O Hf O O Hf O O O Hf O O O Hf O Hf O O Hf Rb O O Rb Rb Rb O Rb O O Nb Rb O O Nb O", "tags": "1110001111100100011011100101100111000101100000110010101100000111001000012121221112122112221111122121211122121111212222112211112222121122222211211111111111111111", "positions_angstrom": [[3.543, 3.725, 12.684], [4.113, 4.743, 11.563], [6.368, 7.441, 9.425], [1.159, 3.825, 6.245], [6.919, 7.622, 6.26], [6.469, 1.469, 6.482], [10.076, 4.133, 10.182], [8.806, 3.584, 11.131], [9.468, 10.418, 13.266], [5.522, 8.606, 10.153], [1.752, 9.653, 10.73], [8.874, 3.632, 6.57], [10.361, 4.846, 8.745], [1.876, 3.953, 14.712], [3.841, 4.795, 6.048], [1.033, 4.197, 7.831], [7.846, 0.888, 7.159], [7.163, 1.301, 10.097], [4.74, 10.028, 10.126], [4.77, 3.497, 5.649], [6.996, 5.892, 11.986], [10.168, 0.672, 10.638], [1.995, 0.423, 13.076], [8.081, 8.376, 7.144], [1.217, 0.791, 8.481], [8.256, 4.83, 11.966], [1.856, 8.238, 7.662], [2.598, 9.83, 12.171], [0.683, 10.332, 9.732], [8.982, 2.022, 6.863], [10.392, 9.069, 9.114], [5.627, 5.003, 11.948], [3.126, 6.049, 11.58], [7.107, 6.975, 13.091], [2.26, 1.358, 7.379], [3.602, 4.779, 7.648], [3.718, 9.927, 8.872], [9.253, 0.826, 12.029], [2.317, 4.683, 5.456], [7.63, 2.864, 10.241], [3.391, 4.257, 14.233], [7.567, 8.204, 8.704], [1.594, 2.268, 6.23], [10.159, 4.002, 5.618], [4.715, 6.122, 5.727], [6.066, 3.047, 6.533], [5.116, 8.648, 15.841], [5.595, 0.912, 9.974], [0.318, 7.854, 8.138], [0.245, 6.421, 8.911], [2.833, 8.333, 12.828], [8.157, 9.908, 6.603], [4.609, 3.662, 15.058], [4.162, 3.597, 8.59], [9.394, 2.48, 12.168], [2.664, 6.76, 13.007], [7.372, 3.883, 6.008], [3.384, 2.216, 8.191], [7.768, 0.681, 8.745], [3.17, 9.232, 7.496], [5.41, 7.195, 6.737], [3.973, 3.974, 10.131], [7.055, 6.46, 10.45], [4.68, 2.484, 16.251], [5.585, 6.609, 8.252], [2.811, 0.039, 6.602], [3.55, 5.912, 14.116], [9.612, 7.793, 7.017], [8.996, 4.578, 7.893], [4.389, 8.449, 6.805], [5.712, 3.369, 8.104], [4.084, 10.212, 11.572], [5.731, 0.947, 23.811], [8.245, 0.926, 18.566], [7.203, 0.948, 22.426], [4.672, 0.835, 20.138], [4.438, 9.704, 24.184], [9.723, 7.946, 22.232], [11.1, 2.662, 20.271], [8.563, 9.683, 20.56], [2.189, 2.743, 18.785], [9.726, 4.447, 22.233], [11.034, 9.77, 20.363], [5.731, 4.448, 23.814], [8.315, 6.2, 22.718], [3.305, 9.625, 20.581], [2.028, 6.22, 18.804], [7.198, 7.948, 22.424], [1.632, 2.697, 24.234], [1.631, 9.699, 24.237], [7.286, 2.88, 18.646], [8.582, 7.976, 18.577], [10.013, 4.38, 20.026], [11.099, 6.162, 20.249], [3.314, 6.231, 20.548], [4.477, 0.948, 22.226], [6.879, 9.696, 24.24], [11.306, 8.014, 18.565], [10.983, 4.447, 23.815], [6.109, 7.844, 18.627], [3.064, 6.202, 22.712], [3.352, 2.744, 20.509], [3.343, 4.587, 18.658], [6.1, 4.686, 18.608], [3.068, 2.699, 22.711], [1.947, 7.951, 22.422], [6.115, 2.662, 16.954], [8.318, 2.698, 22.72], [5.814, 2.521, 19.938], [11.374, 4.38, 18.4], [7.255, 9.582, 19.018], [9.982, 7.97, 20.114], [7.203, 4.448, 22.427], [8.624, 6.231, 20.608], [3.067, 9.7, 22.71], [1.952, 0.949, 22.421], [1.629, 6.199, 24.237], [6.876, 6.199, 24.24], [5.586, 10.554, 18.128], [4.688, 4.485, 20.108], [10.981, 7.948, 23.814], [9.729, 0.942, 22.234], [5.856, 6.214, 20.568], [11.238, 0.924, 18.406], [8.563, 2.732, 20.464], [9.894, 1.004, 20.007], [4.475, 4.45, 22.23], [10.986, 0.945, 23.813], [9.689, 6.2, 24.188], [9.692, 2.7, 24.189], [1.979, 9.713, 18.913], [4.435, 6.204, 24.183], [5.89, 9.684, 20.48], [8.567, 4.52, 18.555], [8.316, 9.698, 22.717], [4.471, 7.957, 22.228], [1.95, 4.45, 22.422], [4.439, 2.701, 24.183], [5.728, 7.95, 23.812], [6.879, 2.698, 24.24], [4.656, 7.916, 20.137], [3.259, 0.861, 18.78], [9.689, 9.697, 24.19], [7.272, 6.234, 19.158], [6.325, 9.692, 13.608], [9.615, 5.643, 15.44], [1.66, 6.405, 16.568], [6.431, 5.936, 15.67], [10.153, 8.713, 16.246], [1.709, 2.466, 11.305], [4.684, 0.975, 15.511], [1.041, 1.314, 15.429], [3.227, 2.623, 16.97], [2.517, 9.752, 16.774], [0.855, 5.575, 15.246], [9.648, 7.854, 12.049], [3.333, 7.96, 18.618], [7.734, 0.55, 11.406], [4.38, 9.988, 16.715], [1.139, 6.49, 13.491]]}, "run_times": ["melt and quench of 2 cells with the learned potential PET-MAD, 64 runs (160 atoms): 2,134 to 6,205 s each on 4 vCPUs (AMD EPYC, Intel Xeon).", "r²SCAN relaxation, 126 runs (160 atoms): 122 to 906 s each on 16 vCPUs (AMD EPYC, Intel Xeon).", "HSE06 single point, 4 runs (160 atoms): 405 to 897 s each on 16 vCPUs (AMD EPYC, Intel Xeon)."]}